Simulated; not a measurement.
{"formula": "Cr4SiSe8", "space_group": "F-43m", "property": "band gap and magnetic moments under pressure", "method": {"name": "r²SCAN, from cells of slightly less and more volume with the shape and atoms relaxed, at 0 K", "program": "dft", "known_error": "In our tests of r²SCAN on nine mostly stiff crystals without moments, the gap's dE/d ln V was on average 1.0 eV from the measured one and its dE/dP 7 meV per GPa, though a soft crystal's error per GPa can be many times that, and those tests say nothing of a magnet's slopes."}, "notes": ["The remaining notes are on the crystal's structure and ground state.", "r²SCAN can choose the wrong magnetic order, or give one to a crystal that really has none."], "caution": "Some of these results are doubtful; see the notes after them.", "structure": {"cell": {"a": 10.414}, "sites": [["Cr", "16e", 0.3825, 0.3825, 0.3825], ["Si", "4a", 0, 0, 0], ["Se", "16e", 0.1294, 0.1294, 0.1294], ["Se", "16e", 0.6183, 0.6183, 0.6183]], "relaxed_in": "r²SCAN", "starting_structure": "a calculated one, made by putting other elements into a structure from the Materials Project or the Crystallography Open Database and relaxing it with the learned potential PET-OMat"}, "values": {"gap_slope_with_pressure_meV_per_GPa": -8.4, "gap_slope_with_log_volume_eV": 0.47, "least_direct_gap_slope_with_log_volume_eV": 0.44, "log_moment_slope_with_log_volume": 0.49, "hydrostatic_bulk_modulus_GPa": 56.0}, "ground_state": {"method": "r²SCAN", "program": "dft", "energy_above_hull_meV_per_atom": 40, "band_gap_eV": 0.52, "magnetic_order": "antiferromagnetic"}, "notes_on_the_results": {"notes": ["With 2% less and more volume (steps of 0.02 in ln V), and the shape and atoms relaxed, in the same magnetic order, the pressure changes by +1.17 and −1.07 GPa, which is a bulk modulus of 56.0 GPa.", "The r²SCAN gap changes by −13 meV when squeezed and by +6 meV when stretched, so dE/d ln V is 0.47 eV and dE/dP is −8.4 meV per GPa. The two sides differ, so that slope is rough.", "The least direct gap changes by −12 meV when squeezed and by +5 meV when stretched, so its dE/d ln V is 0.44 eV and its dE/dP is −7.9 meV per GPa. The two sides differ, so that slope is rough.", "The integral of the spin density's size, which is 1.11 μB per atom, changes by −0.99% when squeezed and by +0.97% when stretched, so d ln m/d ln V is 0.49.", "A slope of under 1 eV in the volume is within the method's error, so even its sign is unsure.", "The remaining notes are on the crystal's structure and ground state.", "Without a U, the gap in r²SCAN of a compound with moments on an open d shell can be several times too narrow."]}, "run_times": {"this_property": ["r²SCAN relaxation in a fixed cell, 5 runs (26 atoms, 64 k-points, spin-polarised): from 23 s (1 step) to 64 s (5 steps) on 16 vCPUs (AMD EPYC), summing to 3.1 min.", "r²SCAN single point with band energies, 3 runs (26 atoms, 64 k-points, bands at 22 k-points, spin-polarised): 32 to 41 s each on 16 vCPUs (AMD EPYC), summing to 1.8 min.", "Together these used 78 vCPU-minutes."]}}